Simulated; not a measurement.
{"material": "amorphous La₇₅Y₁₃Al₁₂ oxide", "family": "amorphous high-κ oxides", "design": {"base": "La", "second": "Y", "second_percent": 13, "third": "Al", "third_percent": 12, "fourth": null, "fourth_percent": 0, "nitrogen": 0}, "nominal_atomic_percent": {"Al": 4.8, "La": 30.0, "O": 60.0, "Y": 5.2}, "method": "One cell of this glass, which learned potentials quenched from the melt and DFT then relaxed. One cell's values scatter about the glass's. Springs kept the hot anions from pairing. So fast a quench leaves more disorder than a real glass has, and the composition may really crystallise or unmix. VASP then calculated the cells in r²SCAN+rVV10 at one k-point, without spin. A cell counts as relaxed if no force is over 0.15 eV/Å. A learned potential proposes how the ions follow a strain or a field, and directions in which it slides are pinned. That can leave one cell's modulus a fifth too high. The moduli are Voigt's averages, an upper bound. Neighbours are counted within 1.32 times the cation's usual distance to its three nearest anions, and their means are over the cations. The mean bond length averages each kind of bond's median. The formation energy is from the elements' crystals and molecules, whose runs had their own cutoff and k-meshes, with no correction. The electrons' responses are plain r²SCAN's. The spectrum is of independent electrons on a finer mesh, with the empty bands raised by HSE06's shift. Tauc's line is fitted where α is 30,000 to 200,000 per cm, and no gap is given where it ends well below the cells' lowest transitions. The index is at 633 nm, from ε∞ in a finite field, with that spectrum's dispersion.", "check_against_measurements": {"summary": "Against measurements on dense films and bulk glasses of oxides and oxynitrides, this method's mean error, and its root-mean-square error in a change, were: density 1% low and 5% (45 cases); Young's modulus 18% low and 21% (29 cases); index 1% high and 3% (34 cases); dielectric constant κ 3% low and 37% (76 cases); Tauc gap 13% low and 23% (31 cases, and 1 with no value). Over amorphous materials of all sorts, they were 1% high and 2% for 50 bond lengths, and 1% high and 13% for 53 coordination numbers. No formation energy or thermal conductivity was compared.", "properties": {"density": {"bar": "met", "least_change_taken_as_resolved": "12%"}, "Young's modulus": {"bar": "missed, with an error in a change of 21% (23% among films), against a bar of 11% and 64% for predicting no change", "least_change_taken_as_resolved": "26%"}, "refractive index": {"bar": "missed, with an error in a change of 4.1% among films, against a bar of 3.5% and 19% for predicting no change", "least_change_taken_as_resolved": "7%"}, "dielectric constant κ": {"bar": "missed, with an error in a change of 37% (45% among films), against a bar of 15% and 90% for predicting no change", "least_change_taken_as_resolved": "57%"}, "Tauc gap": {"bar": "missed, with an error in a change of 23%, against a bar of 9% and 39% for predicting no change", "least_change_taken_as_resolved": "26%"}, "mean bond length": {"bar": "missed, with an error in a change of 2.7% among films, against a bar of 2% and 22% for predicting no change", "least_change_taken_as_resolved": "4%"}, "mean coordination number": {"bar": "missed, with an error in a change of 13% (15% among films), against a bar of 10% and 69% for predicting no change", "least_change_taken_as_resolved": "17%"}}}, "known_limit": "In the comparison with measurements, five of nine films with much La or Zr had a calculated κ of 1.6 to 1.8 times the measured one, though two of LaLuO₃ had a third too little. So a rise in κ that comes from adding either may not be real.", "atoms_in_the_cell": {"Al": 4, "La": 30, "O": 60, "Y": 6}, "density_g_per_cm3": 5.688, "youngs_modulus_gpa": 85.628, "mean_coordination": 5.875, "mean_bond_length_angstrom": 2.365, "formation_energy_ev_per_atom": -3.65, "static_dielectric_constant": 20.945, "refractive_index": 2.009, "tauc_gap_ev": 4.979, "bulk_modulus_gpa": 83.797, "shear_modulus_gpa": 32.198, "electronic_dielectric_constant": 3.914, "hse06_gap_between_levels_at_gamma_ev": 4.643, "failures": [], "structure_from_the_learned_potential": {"cubic_cell_side_angstrom": 11.922, "positions_angstrom": {"Al": [[8.96, 6.182, 5.593], [1.32, 5.548, 3.829], [9.918, 0.75, 8.735], [1.508, 4.351, 7.751]], "La": [[9.308, 8.852, 0.275], [5.13, 1.197, 7.631], [6.569, 1.727, 11.238], [0.82, 11.095, 5.251], [10.388, 5.213, 1.799], [1.011, 2.454, 1.816], [7.014, 6.793, 2.987], [0.759, 7.363, 6.357], [4.467, 4.596, 9.066], [6.962, 10.443, 9.589], [6.999, 11.048, 2.076], [1.171, 4.683, 10.948], [7.989, 3.57, 8.111], [6.392, 2.799, 4.524], [3.63, 11.157, 11.258], [10.856, 3.328, 5.462], [11.784, 10.207, 9.739], [3.658, 9.786, 7.762], [6.436, 9.282, 5.49], [1.18, 7.707, 0.803], [1.384, 1.316, 8.55], [4.65, 7.762, 11.601], [2.673, 2.459, 5.108], [4.292, 4.346, 1.728], [10.504, 6.626, 9.342], [9.995, 8.963, 3.807], [8.779, 0.325, 5.955], [4.577, 5.997, 5.611], [3.244, 8.913, 3.577], [7.314, 5.304, 11.352]], "O": [[5.744, 4.876, 3.741], [0.965, 2.969, 6.788], [7.111, 1.822, 6.593], [7.378, 6.986, 5.727], [2.336, 9.37, 5.842], [5.683, 3.706, 0.031], [7.692, 9.025, 3.055], [0.477, 6.137, 2.387], [5.235, 0.246, 9.844], [1.841, 0.739, 3.706], [11.272, 0.95, 9.861], [5.24, 0.186, 0.855], [2.812, 5.363, 7.205], [2.593, 0.505, 6.791], [3.132, 9.139, 0.982], [2.276, 3.391, 9.12], [5.68, 6.297, 1.114], [2.132, 4.052, 3.406], [10.549, 3.166, 3.077], [2.482, 3.481, 0.466], [2.7, 6.416, 11.522], [5.675, 6.389, 9.967], [11.388, 3.598, 0.236], [7.632, 9.027, 7.901], [8.463, 0.57, 9.698], [5.145, 7.786, 4.103], [4.922, 10.714, 3.533], [0.271, 5.239, 8.589], [8.855, 4.43, 5.918], [7.797, 0.8, 3.85], [4.492, 2.284, 3.181], [8.379, 1.191, 0.924], [0.2, 5.321, 5.166], [2.171, 0.242, 0.96], [10.726, 0.76, 4.77], [11.808, 9.546, 0.039], [11.272, 0.975, 1.166], [9.676, 8.94, 9.941], [4.719, 9.415, 9.93], [2.422, 6.794, 4.396], [2.044, 11.117, 9.43], [8.677, 6.626, 0.915], [9.959, 10.612, 2.15], [8.739, 9.964, 5.503], [10.038, 6.959, 6.784], [0.017, 8.4, 8.383], [4.609, 2.89, 6.028], [8.478, 3.35, 10.728], [5.575, 10.887, 7.143], [11.47, 6.499, 11.543], [4.942, 7.951, 7.004], [10.392, 11.207, 7.86], [0.836, 9.728, 3.214], [9.388, 6.491, 3.863], [5.964, 2.879, 9.123], [7.272, 9.781, 11.867], [5.931, 5.088, 7.404], [11.373, 9.205, 5.666], [9.848, 2.026, 7.523], [8.341, 5.796, 9.146]], "Y": [[9.718, 1.057, 2.728], [6.767, 7.01, 8.05], [9.997, 1.941, 11.483], [0.349, 11.011, 1.556], [3.796, 0.375, 2.53], [9.761, 9.12, 7.299]]}}, "structure_relaxed_by_dft": {"cubic_cell_side_angstrom": 11.897, "positions_angstrom": {"Al": [[8.898, 6.148, 5.523], [1.33, 5.478, 3.776], [9.9, 0.719, 8.673], [1.473, 4.366, 7.685]], "La": [[9.232, 8.754, 0.3], [5.13, 1.198, 7.73], [6.63, 1.665, 11.272], [0.705, 11.09, 5.461], [10.358, 5.187, 1.725], [1.072, 2.525, 1.71], [7.003, 6.8, 2.918], [0.766, 7.309, 6.38], [4.42, 4.629, 8.835], [6.947, 10.381, 9.566], [7.093, 11.055, 2.097], [1.191, 4.836, 10.906], [8.005, 3.545, 8.133], [6.353, 2.857, 4.662], [3.611, 11.172, 11.275], [10.832, 3.386, 5.43], [11.715, 10.172, 9.797], [3.578, 9.768, 7.795], [6.381, 9.321, 5.514], [1.109, 7.79, 0.929], [1.304, 1.346, 8.581], [4.566, 7.752, 11.555], [2.643, 2.25, 5.1], [4.328, 4.303, 1.814], [10.43, 6.636, 9.321], [10.092, 8.874, 3.765], [8.777, 0.363, 5.915], [4.528, 6.068, 5.507], [3.186, 8.954, 3.609], [7.196, 5.211, 11.297]], "O": [[5.728, 4.879, 3.756], [0.972, 2.975, 6.723], [7.076, 1.798, 6.66], [7.342, 7.007, 5.621], [2.272, 9.307, 5.86], [5.919, 3.541, 0.423], [7.937, 8.937, 2.632], [0.561, 5.897, 2.243], [5.208, 0.275, 9.881], [1.876, 0.216, 3.696], [11.205, 0.868, 9.859], [5.311, 0.156, 0.9], [2.71, 5.466, 7.124], [2.431, 0.409, 6.837], [3.144, 9.23, 1.047], [2.243, 3.447, 9.062], [5.578, 6.251, 1.084], [2.095, 3.914, 3.51], [10.611, 3.212, 3.021], [2.54, 3.634, 0.415], [2.588, 6.618, 11.397], [5.598, 6.363, 9.876], [11.446, 3.588, 0.145], [7.59, 9.009, 7.824], [8.381, 0.498, 9.51], [5.146, 7.841, 4.024], [5.092, 10.694, 3.579], [0.223, 5.268, 8.497], [8.766, 4.399, 5.87], [7.825, 0.994, 3.872], [4.435, 2.209, 3.329], [8.461, 1.053, 0.904], [0.19, 5.388, 5.111], [2.236, 0.374, 0.973], [10.779, 0.937, 4.857], [11.702, 9.646, 0.142], [11.328, 0.996, 1.176], [9.583, 8.932, 9.904], [4.676, 9.415, 9.917], [2.477, 6.737, 4.22], [1.998, 11.117, 9.473], [8.56, 6.514, 0.821], [10.173, 10.804, 2.543], [8.691, 9.98, 5.425], [9.948, 6.948, 6.732], [11.876, 8.4, 8.361], [4.458, 2.862, 6.174], [8.525, 3.297, 10.717], [5.479, 10.882, 7.138], [11.335, 6.588, 11.554], [4.907, 7.953, 6.976], [10.471, 11.208, 7.742], [0.72, 9.195, 2.962], [9.353, 6.402, 3.787], [5.952, 2.98, 9.235], [7.299, 9.822, 11.809], [5.954, 5.063, 7.244], [11.345, 9.18, 5.66], [9.867, 2.061, 7.54], [8.288, 5.773, 9.103]], "Y": [[9.783, 1.123, 2.764], [6.758, 6.977, 7.969], [10.059, 1.92, 11.478], [0.449, 11.027, 1.745], [3.887, 0.304, 2.555], [9.725, 9.112, 7.249]]}}, "run_times": ["melt and quench on the learned potential PET-MAD-S 1.6 (with VASP's single points, to correct its pressure), 6 runs (100 atoms): 5,795 to 9,196 s each on 4 vCPUs (AMD EPYC).", "r²SCAN+rVV10 relaxation in VASP, 6 runs (100 atoms): 743 to 2,549 s each on 16 vCPUs (AMD EPYC, Intel Xeon).", "r²SCAN response to a field in VASP, 4 runs (100 atoms): 2,498 to 5,116 s each on 16 vCPUs (AMD EPYC, Intel Xeon).", "r²SCAN+rVV10 force constants in VASP, 4 runs (100 atoms): 1,904 to 2,519 s each on 16 vCPUs (AMD EPYC, Intel Xeon).", "r²SCAN+rVV10 elastic constants in VASP, 6 runs (100 atoms): 2,503 to 3,330 s each on 16 vCPUs (AMD EPYC, Intel Xeon).", "HSE06 levels in VASP, 4 runs (100 atoms): 437 to 807 s each on 16 vCPUs (AMD EPYC, Intel Xeon).", "r²SCAN optical spectrum in VASP, 4 runs (100 atoms): 1,465 to 1,687 s each on 16 vCPUs (AMD EPYC, Intel Xeon).", "r²SCAN response to a field in VASP (again, by damped steps, as the Born charges had missed their sum rule) (100 atoms): 4,528 s on 16 vCPUs (AMD EPYC)."]}